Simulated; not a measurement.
{"formula": "YNi4In", "space_group": "F-43m", "property": "surface energy and work function", "of": {"face": "(1 0 0)", "terminations": ["Y, with 2 Ni at 0.87 Å beneath it as cut", "2 Ni, with In at 0.88 Å beneath it as cut"]}, "method": {"name": "r²SCAN on a slab", "program": "dft", "known_error": "In our r²SCAN tests, work functions were 0.2 eV too low on average and up to 0.7 (37 faces of 16 crystals), and five elements' mean surface energies within 21% of measurement; compounds' are untested."}, "notes": ["The slab has no spin, so any moment that Ni would take up at the face is left out.", "The surface stress is rough: in our test on one face of a metal, it went from 0.8 to 1.9 N/m with the mesh and the thickness.", "The cut breaks 24.6 Y–Ni (2.90 Å), 16.4 Ni–In (2.89 Å), 16.4 Ni–Ni (2.45 Å) and 8.2 Y–In (3.03 Å) bonds per nm², for the two new faces together.", "The slab's two sides differ, so its energy and stress are their means, and any pair of numbers is in the order of the terminations.", "The slab is bare and stoichiometric. A learned potential (PET-OMat) chose its cut and starting positions, from which r²SCAN relaxed it, with its middle held. A reconstruction may have been missed, and no other thickness was tried."], "values": {"mean_surface_energy_J_per_m2": 1.86, "work_function_eV": [2.8, 4.37], "mean_tensile_surface_stress_averaged_over_directions_N_per_m": 2.7, "outer_atoms_move_out_from_slab_middle_A": [{"Y": -0.05}, {"Ni": -0.23}]}, "structure": {"cell": {"a": 6.989}, "sites": [["Y", "4a", 0, 0, 0], ["Ni", "16e", 0.6238, 0.6238, 0.6238], ["In", "4c", 0.25, 0.25, 0.25]], "relaxed_in": "r²SCAN", "starting_structure": "a calculated one from the Materials Cloud three-dimensional crystals database, as copied in the data set Massive Atomic Diversity", "slab": {"atoms": 24, "thickness_A": 14.0, "surface_cell": {"a": 4.94, "b": 4.94, "gamma": 90.0}}}, "ground_state": {"method": "r²SCAN", "program": "dft", "energy_above_hull_meV_per_atom": 0, "magnetic_order": "none"}, "notes_on_the_results": {"notes": ["Another cut of this face gives 1.73 J/m²."]}, "run_times": {"this_property": ["The learned potential PET-OMat, first guess at the structure, which DFT may not use (6 atoms): 7 s on 4 vCPUs (AMD EPYC).", "The learned potential PET-OMat, screening and relaxations of candidate slabs, 3 runs (at most 112 atoms): from 64 s (1 face) to 2.6 min (7 faces) on 16 vCPUs, summing to 5.0 min.", "r²SCAN relaxation in a fixed cell, 6 runs (cell with vacuum): from 13 s (24 atoms, 64 k-points, 4 steps) to 3.3 min (48 atoms, 40 k-points, 4 steps) on 16 vCPUs, summing to 9.4 min.", "r²SCAN single point, 8 runs: from 21 s (12 atoms, 1,216 k-points) to 2.6 min (12 atoms, 1,309 k-points) on 16 vCPUs, summing to 8.9 min.", "r²SCAN single point, 3 runs (6 atoms): from 2.1 min (2,057 k-points) to 3.9 min (2,376 k-points) on 4 vCPUs (Intel Xeon), summing to 8.3 min.", "Together these used 6.8 vCPU-hours.", "These runs were for 6 cuts of its faces together."]}}